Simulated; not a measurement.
{"formula": "La2YP2", "space_group": "P4/mbm", "property": "electric field gradients and quadrupole couplings", "method": {"name": "r²SCAN+rVV10", "program": "dft", "known_error": "In our tests on 74 crystals, none a known magnet or with a U, 83 quadrupole couplings lay typically 10% from the measured ones, but small ones can be far off, and in four salts with nearly degenerate d orbitals Fe's Mössbauer splittings were mostly 1.6 to 3 times too large."}, "notes": ["The gradients are for atoms at rest. Vzz is the tensor's principal value of largest size. A coupling is the size of eQVzz/h, for the isotope's tabulated quadrupole moment Q (Stone, IAEA, INDC(NDS)-0833, 2021).", "The gradients are those of the magnetic state, whose order, uneven filling of the orbitals or slight distortion can give a site a gradient or an asymmetry that the structure's symmetry forbids. Where it makes a site's atoms differ, the largest is given. An NQR line leaves out the hyperfine field of that order, which would split it."], "caution": "Some of these results are doubtful; see the notes after them.", "values": {"sites": {"La": {"Vzz_1e21_V_per_m2": -10.4, "asymmetry": 0.48, "Vzz_axis": "along c", "isotope": "139La", "quadrupole_coupling_size_MHz": 51.8, "highest_NQR_line_MHz": 10.8}, "Y": {"Vzz_1e21_V_per_m2": 0.5, "asymmetry": 0.0}, "P": {"Vzz_1e21_V_per_m2": -0.36, "asymmetry": 0.05}}}, "structure": {"cell": {"a": 7.87, "c": 4.112}, "sites": [["La", "4g", 0.1478, 0.6478, 0], ["Y", "2b", 0, 0, 0.5], ["P", "4h", 0.3381, 0.8381, 0.5]], "relaxed_in": "r²SCAN+rVV10", "starting_structure": "a calculated one from the Alexandria database"}, "ground_state": {"method": "r²SCAN+rVV10", "program": "dft", "energy_above_hull_meV_per_atom": 43, "magnetic_order": "ferromagnetic", "kind_of_order_is_decided_in_this_method": false}, "notes_on_the_results": {"notes": ["At Y and P, a coarser mesh of k-points may change the gradient by up to a quarter, or by 0.04 × 10²¹ V/m² where it is small.", "The remaining notes are on the crystal's structure and ground state.", "The magnetic order is undecided, since the lowest states are too close to rank with confidence. DFT often gives a metal weak moments that the real one lacks, so this one's may not be real."]}, "run_times": {"this_property": ["r²SCAN+rVV10 single point with electric field gradients, 2 runs (10 atoms, spin-polarised): 38 s (704 k-points) and 59 s (1,620 k-points) on 16 vCPUs (AMD EPYC)."]}}